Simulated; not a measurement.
{"formula": "C3H12Ag2Br2N6S3", "space_group": "P2/c", "property": "relaxed structure and formation energy", "method": {"name": "r²SCAN+rVV10", "program": "dft", "known_error": "On molecular and organic crystals with hydrogen in our tests, none with a Hubbard U, it put 14 formation energies 0.1 eV per atom below their measured enthalpies, and made volumes 5% too small, on average. Its competing phases and elements may have used any of our builds. Put on one zero, their energies agreed within 0.13 meV per atom in nine of ten, but about one magnetic run in fifty ended in another state."}, "notes": ["A learned potential took the relaxation's first steps, and DFT finished it. No distortion of lower symmetry was looked for, except any that an order of spins or orbitals brings, so the crystal may be unstable against one.", "The hull is built from a list of measured and predicted phases of these elements, in the same method. Most of those were relaxed by a learned potential and then loosely by DFT, which in a few left the potential's cell as it was.", "In our tests the cohesive energies of 22 transition metals missed by 0.4 eV per atom on average, and a compound carries its elements' errors in proportion.", "The formation energy leaves out zero-point energy, which matters with so much hydrogen, and in our tests those of compounds rich in N–H bonds lay 0.06 to 0.19 eV per atom below their measured enthalpies.", "An organic compound can lie far above the hull and still keep, since its bonds change only over high barriers.", "The groups are judged by their atoms' distances, and leave out bonds to metals.", "A label such as C1 counts that element's sites, in the structure's order.", "The formation energy is relative to fcc Ag, graphite, N₂ molecules, H₂ molecules, orthorhombic S₈ and solid Br₂.", "Our list of phases has no other structure of this formula, so none was compared.", "r²SCAN+rVV10 puts Cu's and Ag's filled d levels too high, so such a compound's gap is typically 0.6 to 1.1 eV too narrow, and can close."], "values": {"formation_energy_eV_per_atom": -0.303, "energy_above_hull_meV_per_atom": 53, "cohesive_energy_eV_per_atom": 3.82, "band_gap_eV": 3.15, "gap_is_direct": true, "least_direct_gap_eV": 3.15, "density_g_per_cm3": 2.89, "volume_Å3_per_atom": 12.4, "magnetic_order": "none", "covalent_groups_of_non_metals_per_formula_unit": {"CH4N2S": 3}, "dimensions_of_bonding": 1, "is_polar": false, "nearest_neighbours_Å": {"N–H": 1.01, "C–N": 1.32, "C–S": 1.72, "H–Br": 2.38, "Ag–S": 2.46}, "neighbours": {"Ag": "3 S (1 at 2.46, 1 at 2.53 and 1 at 2.87 Å), 1 Br at 2.71 Å and 1 Ag at 2.98 Å [AgS₃Br, with angles of 93 to 130°]", "C1 and C2": "2 N at 1.32 to 1.33 Å (118 to 120° apart) and 1 S at 1.72 to 1.74 Å", "N1, N2 and N3": "2 H at 1.01 to 1.02 Å (118 to 119° apart) and 1 C at 1.32 to 1.33 Å", "H1, H2, H3 and H4": "1 N at 1.01 to 1.02 Å, facing 1 Br at 2.51 to 2.71 Å (N–H···Br 143 to 156°)", "H5": "1 N at 1.01 Å, facing 1 S at 2.69 Å (N–H···S 129°)", "H6": "1 N at 1.02 Å, facing 1 Br at 2.38 Å (N–H···Br 173°)", "S1": "1 C at 1.74 Å and 4 Ag (2 at 2.53 and 2 at 2.87 Å)", "S2": "1 C at 1.72 Å and 1 Ag at 2.46 Å (C–S–Ag 107°)", "Br": "1 H at 2.38 Å (bonded to another atom) and 1 Ag at 2.71 Å"}, "lowest_mixture_of_other_formulas": [{"formula": "NH4Br", "space_group": "P-43m", "share_of_atoms": 0.429, "formation_energy_eV_per_atom": -0.6, "structure_is_from": "the Materials Project"}, {"formula": "C3H6N6", "space_group": "P2_1/c", "share_of_atoms": 0.357, "formation_energy_eV_per_atom": -0.23}, {"formula": "AgS2", "space_group": "Pa-3", "share_of_atoms": 0.143, "formation_energy_eV_per_atom": -0.093, "structure_is_by_analogy": true}, {"formula": "Ag2S", "space_group": "P2_1/c", "share_of_atoms": 0.036, "formation_energy_eV_per_atom": -0.107, "structure_is_from": "the Materials Project"}, {"formula": "C", "share_of_atoms": 0.036}], "energy_above_that_mixture_meV_per_atom": 53}, "measured": ["Measured: volume 12.72 Å³/atom (100 K, diffraction)."], "structure": {"cell": {"a": 4.157, "b": 8.192, "c": 20.437, "beta": 93.62}, "sites": [["Ag", "4g", 0.4697, 0.0483, 0.3222], ["C", "2e", 0, 0.3681, 0.25], ["C", "4g", 0.0808, 0.2389, 0.5946], ["N", "4g", -0.0079, 0.3829, 0.5693], ["N", "4g", 0.0282, 0.1051, 0.9361], ["N", "4g", 0.1776, 0.4483, 0.2952], ["H", "4g", 0.0297, 0.0066, 0.0821], ["H", "4g", 0.0858, 0.4875, 0.5885], ["H", "4g", 0.1607, 0.3886, 0.9713], ["H", "4g", 0.1804, 0.1139, 0.9768], ["H", "4g", 0.1893, 0.4282, 0.7948], ["H", "4g", 0.3034, 0.3877, 0.3319], ["S", "2e", 0, 0.1562, 0.25], ["S", "4g", 0.3185, 0.2311, 0.6663], ["Br", "4g", 0.4564, 0.2546, 0.074]], "relaxed_in": "r²SCAN+rVV10", "before_relaxation": {"source": "a calculated one from the Materials Project", "space_group": "P2/c", "cell": {"a": 4.442, "b": 8.407, "c": 22.013, "beta": 101.08}, "sites": [["Ag", "4g", 0.4758, 0.0572, 0.3217], ["C", "2e", 0, 0.3668, 0.25], ["C", "4g", 0.0859, 0.2292, 0.5957], ["N", "4g", 0.0013, 0.3728, 0.5719], ["N", "4g", 0.0303, 0.1014, 0.9369], ["N", "4g", 0.1785, 0.4463, 0.2954], ["H", "4g", 0.0205, 0.0106, 0.0793], ["H", "4g", 0.0996, 0.474, 0.592], ["H", "4g", 0.1432, 0.3817, 0.97], ["H", "4g", 0.177, 0.1151, 0.9785], ["H", "4g", 0.1853, 0.4326, 0.7954], ["H", "4g", 0.3055, 0.3889, 0.333], ["S", "2e", 0, 0.1601, 0.25], ["S", "4g", 0.327, 0.2167, 0.6666], ["Br", "4g", 0.4327, 0.2564, 0.0782]]}}, "notes_on_the_results": {"notes": ["Through its 3 S and 1 Br, Ag shares an edge with 1 Ag, and corners with 4 Ag (Ag–S–Ag 100 to 144°) and 3 C. Through its 2 N and 1 S, C1 shares corners with 4 Ag. Through its 2 N and 1 S, C2 shares a corner with 1 Ag.", "The strongest bonds, judged by their lengths, form chains, and the shortest contact between those is H–H at 2.44 Å. Between atoms other than H it is N–N at 3.15 Å.", "The relaxed crystal is itself among the listed phases, one from the Materials Project, and the Materials Project or the COD lists a sample in its space group.", "No moments survive from a start with parallel spins.", "The band gap is direct, at Γ."]}, "run_times": {"relaxation_and_ground_state": ["The learned potential PET-MAD, first guess at the structure, which DFT may not use (56 atoms): 32 s on 4 vCPUs (AMD EPYC).", "r²SCAN+rVV10 single point (56 atoms, 18 k-points, spin-polarised): 15 s on 16 vCPUs (AMD EPYC).", "r²SCAN+rVV10 relaxation, 3 runs (56 atoms): from 14 s (18 k-points, 2 steps) to 35 s (18 k-points, 11 steps) on 16 vCPUs (AMD EPYC), summing to 70 s.", "r²SCAN+rVV10 single point with band energies, 2 runs (56 atoms, 18 k-points): 14 s (bands at 15 k-points) and 28 s (bands at 66 k-points) on 16 vCPUs (AMD EPYC).", "Together these used 36 vCPU-minutes."]}}